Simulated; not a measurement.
{"formula": "Sr2ZrTiO6", "space_group": "I4/m", "property": "spin–orbit splittings at the band edges", "method": {"name": "r²SCAN with spin–orbit coupling", "program": "dft", "known_error": "In our tests on 11 semiconductors with no atom heavier than tellurium, r²SCAN's split-off energies were typically 5% under the measured ones (in Carrier and Wei, arXiv:cond-mat/0403409), while its gaps are usually too narrow, and its spin splittings have had only one test against measurement (Sakano et al., arXiv:1205.3005)."}, "notes": ["The bands, and so the gap, were made self-consistent with spin–orbit coupling, with no atom moved.", "The crystal has an inversion, which with time reversal keeps every level twofold, so no band's spins are split.", "Coordinates of k are in the reciprocal axes of the conventional cell.", "The remaining notes are on the crystal's structure and ground state.", "In a wide-gap oxide of Ti, V, Nb, Ta, Mo or W, the gap in r²SCAN is typically 0 to 15% below the measured edge of absorption, by our tests."], "structure": {"cell": {"a": 5.642, "c": 8.105}, "sites": [["Sr", "4d", 0, 0.5, 0.25], ["Zr", "2a", 0, 0, 0], ["Ti", "2b", 0, 0, 0.5], ["O", "4e", 0, 0, 0.2571], ["O", "8h", 0.2148, 0.3005, 0]], "relaxed_in": "r²SCAN", "starting_structure": "a calculated one from the Materials Project"}, "values": {"r²SCAN_gap_without_the_coupling_eV": 3.11, "r²SCAN_gap_with_the_coupling_eV": 3.1, "valence_top_at": "near k = (0.25, 0.25, 0)", "conduction_bottom_at": "Γ", "valence_spin_splitting_meV": 0, "valence_spin_splitting_coefficient_α_eV_Å": 0, "conduction_spin_splitting_meV": 0, "conduction_spin_splitting_coefficient_α_eV_Å": 0}, "ground_state": {"method": "r²SCAN", "program": "dft", "energy_above_hull_meV_per_atom": 14, "magnetic_order": "none"}, "notes_on_the_results": {"notes": ["Without the coupling, the conduction edge at Γ has three levels within 96 meV. With it, the second pair of levels there lies 23 meV higher than the first, and the third 113 meV higher. The closest fit to one threefold level has a split-off energy of 40 meV. That doesn't count as a value, since unrelated levels can fit so small an energy by chance.", "Without the coupling, the valence edge isn't a threefold level that lies clear of the other bands, so it gets no split-off energy."]}, "run_times": {"this_property": ["r²SCAN+SOC single point with band energies (10 atoms, 4×4×4 k-mesh, with a search for the band edges over many further k-points): 8 s on 16 vCPUs (AMD EPYC)."]}}